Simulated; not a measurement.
{"formula": "Ca2GaSi3", "space_group": "Imm2", "property": "relaxed structure and formation energy", "method": {"name": "r²SCAN", "program": "dft", "known_error": "On alloys and other crystals with few anions or none in our tests, it missed measured formation enthalpies by 0.05 eV per atom and volumes by 1.5% on average. Its competing phases and elements may have used one too. Put on one zero, their energies agreed within 0.13 meV per atom in nine of ten, but about one magnetic run in fifty ended in another state."}, "notes": ["A learned potential took the relaxation's first steps, and DFT finished it. No distortion of lower symmetry was looked for, except any that an order of spins or orbitals brings, so the crystal may be unstable against one.", "The hull is built from a list of measured and predicted phases of these elements, in the same method. Most of those were relaxed by a learned potential and then loosely by DFT, which in a few left the potential's cell as it was.", "The states at the Fermi level are averaged over about 0.1 eV.", "A label such as Ca1 counts that element's sites, in the structure's order.", "The formation energy is relative to fcc Ca, α-Ga and diamond Si.", "Our list of phases has no other structure of this formula, so none was compared."], "structure": {"cell": {"a": 4.181, "b": 4.246, "c": 13.983}, "sites": [["Ca", "2a", 0, 0, 0], ["Ca", "2b", 0, 0.5, 0.245], ["Ga", "2a", 0, 0, 0.4144], ["Si", "2a", 0, 0, 0.5838], ["Si", "2b", 0, 0.5, 0.663], ["Si", "2b", 0, 0.5, 0.8277]], "relaxed_in": "r²SCAN", "before_relaxation": {"source": "a calculated one from the Alexandria database", "space_group": "Imm2", "cell": {"a": 4.223, "b": 4.228, "c": 14.075}, "sites": [["Ca", "2a", 0, 0, 0], ["Ca", "2b", 0, 0.5, 0.2432], ["Ga", "2a", 0, 0, 0.4129], ["Si", "2a", 0, 0, 0.5825], ["Si", "2b", 0, 0.5, 0.6628], ["Si", "2b", 0, 0.5, 0.8271]]}}, "values": {"formation_energy_eV_per_atom": -0.465, "energy_above_hull_meV_per_atom": 18, "cohesive_energy_eV_per_atom": 3.97, "band_gap_eV": 0.0, "states_at_fermi_level_per_eV_per_atom": 0.3, "unenhanced_sommerfeld_coefficient_mJ_per_K2_per_mol_of_atoms": 0.7, "density_g_per_cm3": 3.13, "volume_Å3_per_atom": 20.69, "magnetic_order": "none", "dimensions_of_bonding": 3, "is_polar": true, "nearest_neighbours_Å": {"Si–Si": 2.3, "Ga–Si": 2.37, "Ca–Si": 3.07}, "neighbours": {"Ca1": "8 Si (2 at 3.09, 4 at 3.20 and 2 at 3.21 Å) and 4 Ga at 3.21 Å", "Ca2": "10 Si (2 at 3.07, 4 at 3.19 and 4 at 3.20 Å) and 2 Ga at 3.18 Å", "Ga": "3 Si (1 at 2.37 and 2 at 2.42 Å) and 6 Ca (2 at 3.18 and 4 at 3.21 Å)", "Si1": "1 Ga at 2.37 Å, 2 Si at 2.39 Å and 6 Ca (2 at 3.07 and 4 at 3.20 Å)", "Si2": "3 Si (1 at 2.30 and 2 at 2.39 Å) and 6 Ca (2 at 3.09 and 4 at 3.19 Å)", "Si3": "1 Si at 2.30 Å, 2 Ga at 2.42 Å and 6 Ca (4 at 3.20 and 2 at 3.21 Å)"}, "lowest_mixture_of_other_formulas": [{"formula": "CaSi2", "space_group": "R-3m", "share_of_atoms": 0.5, "formation_energy_eV_per_atom": -0.431, "structure_is_from": "the Materials Project"}, {"formula": "CaGaSi", "space_group": "P6_3/mmc", "share_of_atoms": 0.5, "formation_energy_eV_per_atom": -0.535, "structure_is_by_analogy": true}], "energy_above_that_mixture_meV_per_atom": 18}, "notes_on_the_results": {"notes": ["The relaxed crystal is itself among the listed phases, one from Alexandria.", "No moments survive from a start with parallel spins."]}, "run_times": {"relaxation_and_ground_state": ["The learned potential PET-MAD, first guess at the structure, which DFT may not use (6 atoms): 14 s on 4 vCPUs (AMD EPYC).", "r²SCAN single point, 4 runs (6 atoms): from 8 s (243 k-points, light settings) to 19 s (768 k-points) on 4 vCPUs (AMD EPYC), summing to 50 s.", "r²SCAN relaxation (6 atoms, 288 k-points, 6 steps): 16 s on 4 vCPUs (AMD EPYC).", "r²SCAN relaxation (6 atoms, 768 k-points, 6 steps): 13 s on 16 vCPUs (AMD EPYC).", "r²SCAN single point with band energies (6 atoms, 392 k-points, bands at 296 k-points): 14 s on 16 vCPUs (AMD EPYC).", "Together these used 13 vCPU-minutes."]}}